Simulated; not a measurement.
{"formula": "Hf2Cu", "space_group": "I4/mmm", "property": "relaxed structure and ground state", "method": {"name": "vdW-DF3-opt2", "program": "VASP 6.6.1", "in_general": "The crystal is relaxed with density functional theory in VASP, a plane-wave PAW code, using vdW-DF3-opt2, a nonlocal van der Waals functional, with spin. DFT starts from a learned potential's guess (PET-MAD or PET-OMat) where that lies near the starting structure, and from the starting structure too where the guess goes far. A few collinear magnetic orders are tried wherever a moment survives, and the relaxation keeps the starting symmetry unless such an order lowers it. All this is at 0 K, for perfectly ordered crystals, without zero-point energy, spin–orbit coupling or a Hubbard U. VASP gives the energies, forces and stresses, and our own optimiser moves the atoms and the cell, with the stress corrected for the finite cutoff."}, "values": {"volume_Å3_per_atom": 18.31, "density_g_per_cm3": 12.71, "formation_energy_eV_per_atom": -0.173, "band_gap_eV": 0.0, "magnetic_order": "none"}, "structure": {"cell": {"a": 3.153, "c": 11.049}, "sites": [["Hf", "4e", 0, 0, 0.3438], ["Cu", "2a", 0, 0, 0]], "relaxed_in": "vdW-DF3-opt2", "starting_structure": "a measured one from the Crystallography Open Database", "before_relaxation": {"space_group": "I4/mmm", "cell": {"a": 3.17, "c": 11.133}, "sites": [["Hf", "4e", 0, 0, 0.34], ["Cu", "2a", 0, 0, 0]]}}, "measured": ["Measured at an unlisted temperature: a = 3.170 Å and c = 11.133 Å (Transactions of the Metallurgical Society of AIME 224, 195, 1962; COD 1524980). The relaxed volume is 1.8% smaller. In the measured cell, the relaxed fractional coordinates put every atom within 0.05 Å of its measured place."], "notes_on_the_results": {"notes": ["Relaxed Hf₂Cu: space group I4/mmm, 3 atoms in the primitive cell, 18.31 Å³ per atom, 12.71 g/cm³", "Neighbours: Hf has 4 Cu at 2.82 Å and 9 Hf (4 at 3.04, 4 at 3.15 and 1 at 3.45 Å). Cu has 8 Hf at 2.82 Å and 4 Cu at 3.15 Å [distorted cuboctahedron].", "Formation energy: −0.173 eV per atom, from hcp Hf (space group P6_3/mmc) and fcc Cu (space group Fm-3m).", "Magnetism: no moments. No lower state came from starting with parallel spins.", "Band gap (vdW-DF3-opt2): none, so it is a metal. The density of states at the Fermi level, averaged over about 0.1 eV, is 0.47 per eV per atom."]}, "run_times": {"this_calculation": ["VASP, vdW-DF3-opt2 single point, 3 runs (3 atoms, light settings): from 20 s (400 k-points) to 34 s (400 k-points, spin-polarised) on 16 vCPUs, summing to 81 s.", "The learned potential PET-OMat, finite-difference Hessian to precondition DFT's relaxation, 2 runs (3 atoms): 14 to 15 s each on 4 vCPUs (Intel Xeon).", "VASP, vdW-DF3-opt2 relaxation, 2 runs (3 atoms, 3 steps): 68 s (400 k-points) and 2.5 min (1,944 k-points) on 16 vCPUs (AMD EPYC).", "VASP, vdW-DF3-opt2 single point with band energies (3 atoms, 800 k-points, bands at 184 k-points): 54 s on 16 vCPUs (AMD EPYC).", "Together these used 97 vCPU-minutes."]}}